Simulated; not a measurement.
{"formula": "CrFeP2", "space_group": "Pmn2_1", "property": "relaxed structure and formation energy", "method": {"name": "r²SCAN", "program": "dft", "known_error": "On magnetic metals in our tests, it missed measured formation enthalpies by 0.08 eV per atom and volumes by 2% on average. Its competing phases and elements may have used any of our builds. Put on one zero, their energies agreed within 0.13 meV per atom in nine of ten, but about one magnetic run in fifty ended in another state."}, "notes": ["A learned potential took the relaxation's first steps, and DFT finished it. No distortion of lower symmetry was looked for, except any that an order of spins or orbitals brings, so the crystal may be unstable against one.", "The hull is built from a list of measured and predicted phases of these elements, in the same method. Most of those were relaxed by a learned potential and then loosely by DFT, which in a few left the potential's cell as it was.", "In our tests the cohesive energies of 22 transition metals missed by 0.4 eV per atom on average, and a compound carries its elements' errors in proportion.", "The states at the Fermi level are averaged over about 0.1 eV.", "A label such as P1 counts that element's sites, in the structure's order.", "r²SCAN puts the magnetic metals Cr, Fe and Co too low in energy beside many of their compounds, so one that has been made can seem unstable, most of all where that element is among its competing phases. In our tests, the formation energies of CoSb, Co₂P, Zr₂Co, HfCo₂, FeGe, FeSi and Cr₃Si lay about 0.1 to 0.2 eV per atom above measured ones, but those of Pt's alloys with Cr or Fe (CrPt₃, FePt, FePt₃ and Fe₃Pt) lay about as far below.", "r²SCAN can give a metal moments that are too large, or that the real one lacks, and can choose the wrong order."], "values": {"formation_energy_eV_per_atom": -0.455, "energy_above_hull_meV_per_atom": 55, "cohesive_energy_eV_per_atom": 4.19, "band_gap_eV": 0.0, "states_at_fermi_level_per_eV_per_atom": 0.33, "unenhanced_sommerfeld_coefficient_mJ_per_K2_per_mol_of_atoms": 0.78, "density_g_per_cm3": 5.71, "volume_Å3_per_atom": 12.34, "magnetic_order": "ferromagnetic", "kind_of_order_is_decided_in_this_method": true, "net_moment_μB_per_formula_unit": 3.16, "dimensions_of_bonding": 3, "is_polar": true, "nearest_neighbours_Å": {"Cr–P": 2.28, "Fe–P": 2.29}, "neighbours": {"Cr": "6 P at 2.28 to 2.41 Å and 4 Fe (1 at 2.65, 1 at 2.68 and 2 at 2.83 Å) [CrP₆ octahedron, angles 69 to 105°]", "Fe": "6 P at 2.29 to 2.42 Å and 4 Cr (1 at 2.65, 1 at 2.68 and 2 at 2.83 Å) [FeP₆ octahedron, angles 69 to 106°]", "P1": "3 Fe (1 at 2.29 and 2 at 2.32 Å), 3 Cr (1 at 2.38 and 2 at 2.41 Å) and 2 P at 2.68 Å", "P2": "3 Cr (1 at 2.28 and 2 at 2.34 Å), 3 Fe (2 at 2.38 and 1 at 2.42 Å) and 2 P at 2.68 Å"}, "shortest_distances_of_other_pairs_Å": {"Cr–Cr": 3.25, "Fe–Fe": 3.25}, "lowest_mixture_of_other_formulas": [{"formula": "CrP", "space_group": "Pnma", "share_of_atoms": 0.5, "formation_energy_eV_per_atom": -0.571, "structure_is_from": "the Materials Project"}, {"formula": "FeP", "space_group": "Pnma", "share_of_atoms": 0.5, "formation_energy_eV_per_atom": -0.45, "structure_is_from": "the Materials Project"}], "energy_above_that_mixture_meV_per_atom": 55}, "structure": {"cell": {"a": 3.248, "b": 5.192, "c": 5.854}, "sites": [["Cr", "2a", 0, 0.2447, 0], ["Fe", "2a", 0, 0.7479, 0.1036], ["P", "2a", 0, 0.0669, 0.3739], ["P", "2a", 0, 0.5565, 0.7269]], "relaxed_in": "r²SCAN", "before_relaxation": {"source": "a calculated one from the Open Quantum Materials Database", "space_group": "Pmn2_1", "cell": {"a": 3.07, "b": 5.246, "c": 5.89}, "sites": [["Cr", "2a", 0, 0.242, 0], ["Fe", "2a", 0, 0.7463, 0.1077], ["P", "2a", 0, 0.0669, 0.3694], ["P", "2a", 0, 0.5588, 0.7365]]}}, "notes_on_the_results": {"notes": ["Through its 6 P, Cr shares faces with 2 Fe, edges with 2 Cr and 4 Fe, and corners with 8 Cr (Cr–P–Cr 123 to 136°) and 4 Fe. Through its 6 P, Fe shares faces with 2 Cr, edges with 4 Cr and 2 Fe, and corners with 4 Cr and 8 Fe (Fe–P–Fe 123 to 135°).", "The formation energy is relative to antiferromagnetic bcc Cr, ferromagnetic bcc Fe and black P (measured enthalpies usually start from red P or else from white P, which lies higher).", "Another structure of this formula, one from the Materials Project in space group Pmc2_1, lies 16 meV per atom below the crystal. That structure has a formation energy of −0.471 eV per atom and 12.0 Å³ per atom, and is listed with 8 atoms in its primitive cell. On its own mesh of k-points, that structure's gap is zero in r²SCAN (a full calculation may find another magnetic order, and a gap that differs by about 1 eV)."]}, "run_times": {"relaxation_and_ground_state": ["The learned potential PET-OMat, first guess at the structure, which DFT may not use (8 atoms): 11 s on 4 vCPUs (AMD EPYC).", "r²SCAN single point, 14 runs: from 12 s (8 atoms, 420 k-points, spin-polarised, light settings) to 53 s (8 atoms, 450 k-points, spin-polarised, light settings) on 4 vCPUs (AMD EPYC), summing to 5.1 min.", "r²SCAN single point, 34 runs (spin-polarised): from 7 s (16 atoms, 240 k-points, light settings) to 35 s (8 atoms, 1,024 k-points) on 16 vCPUs (AMD EPYC), summing to 9.4 min.", "r²SCAN relaxation, 10 runs (spin-polarised): from 16 s (8 atoms, 400 k-points, 7 steps) to 70 s (8 atoms, 1,024 k-points, 9 steps) on 16 vCPUs (AMD EPYC), summing to 5.5 min.", "r²SCAN single point with band energies (8 atoms, 896 k-points, bands at 360 k-points, spin-polarised): 31 s on 16 vCPUs (AMD EPYC).", "Together these used 4.4 vCPU-hours."]}}